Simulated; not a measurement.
{"formula": "ZnPdTeO6", "space_group": "P-31c", "property": "electric field gradients and quadrupole couplings", "method": {"name": "r²SCAN", "program": "dft", "known_error": "In our tests on 74 crystals, 83 quadrupole couplings of various elements lay typically 10% from the measured ones, and within 25% four times in five, though small ones can be far off."}, "notes": ["The gradients are for atoms at rest. Vzz is the tensor's principal value of largest size. A coupling is the size of eQVzz/h, for the isotope's tabulated quadrupole moment Q (Stone, IAEA, INDC(NDS)-0833, 2021).", "Spin–orbit coupling is left out, which can move the gradients at and beside Te. In our tests it moved some heavy elements' by next to nothing, and Bi's in Bi₂Se₃ by over half.", "The remaining notes are on the crystal's structure and ground state.", "The gap of an oxide of Zn, Cd, In or tetravalent Sn in r²SCAN is often half the real one."], "values": {"sites": {"Zn": {"Vzz_1e21_V_per_m2": -0.6, "asymmetry": 0.0, "Vzz_axis": "along c", "isotope": "67Zn", "quadrupole_coupling_size_MHz": 1.76, "highest_NQR_line_MHz": 0.529}, "Pd": {"Vzz_1e21_V_per_m2": null}, "Te": {"Vzz_1e21_V_per_m2": 5.83, "asymmetry": 0.0}, "O": {"Vzz_1e21_V_per_m2": -15.2, "asymmetry": 0.23, "isotope": "17O", "quadrupole_coupling_size_MHz": 9.42, "highest_NQR_line_MHz": 2.8}}}, "structure": {"cell": {"a": 5.09, "c": 8.953}, "sites": [["Zn", "2b", 0, 0, 0], ["Pd", "2c", "1/3", "2/3", 0.25], ["Te", "2d", "2/3", "1/3", 0.25], ["O", "12i", 0.0083, 0.3547, 0.6316]], "relaxed_in": "r²SCAN", "starting_structure": "a calculated one from the Alexandria database"}, "ground_state": {"method": "r²SCAN", "program": "dft", "energy_above_hull_meV_per_atom": 0, "magnetic_order": "none"}, "notes_on_the_results": {"notes": ["In 10²¹ V/m², Vzz comes out as −2.23 (asymmetry 0.00) at Pd. That isn't given as a value, since it's what is left of large parts that cancel, on which our codes have disagreed."]}, "run_times": {"this_property": ["r²SCAN single point with electric field gradients (18 atoms, 320 k-points): 17 s on 4 vCPUs (AMD EPYC)."]}}